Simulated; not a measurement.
{"formula": "Y5InGe2", "space_group": "I4/mcm", "property": "a calculation that gave no result", "of": {"calculation": "a search for hops corrected by DFT", "settings": {"ion": "Y", "by": "interstitial", "directions": 1}}, "method": {"name": "a search for hops corrected by DFT, for the crystal as relaxed in r²SCAN", "program": "UPET 0.3.1, and the DFT code"}, "caution": "The crystal's structure or ground state is in some doubt; see the notes after the results.", "structure": {"cell": {"a": 7.865, "c": 13.796}, "sites": [["Y", "4c", 0, 0, 0], ["Y", "16l", 0.1587, 0.6587, 0.1398], ["In", "4a", 0, 0, 0.25], ["Ge", "8h", 0.3537, 0.8537, 0]], "relaxed_in": "r²SCAN", "starting_structure": "a calculated one from the Alexandria database"}, "ground_state": {"method": "r²SCAN", "program": "dft", "energy_above_hull_meV_per_atom": 9, "magnetic_order": "ferromagnetic", "kind_of_order_is_decided_in_this_method": false}, "notes_on_the_results": {"notes": ["No barrier is given for interstitial Y, since one candidate hop's saddle wasn't reached or wasn't sought, and the learned potential's rough energy halfway along it, 0.65 eV in this supercell, leaves open that this hop gives a lower path, once 0.15 eV is allowed for that energy's error. The search ran in the learned potential PET-OMat, in a supercell of 64 atoms that repeats every 11.1 Å, with the crystal's lattice held. The interstitial is neutral, since the crystal is a metal. As the potential relaxes it in this supercell, without DFT, the interstitial is at (0.36, 0.14, 0.30), with 4 Y at 2.70 to 2.93 Å, 1 Ge at 2.78 Å and 2 In at 3.10 Å. Energies are counted from the interstitial's lowest form, and the potential's values, in the same supercell, are in brackets. Those values, all of the potential's other figures below and the lengths of the hops come from structures that the potential relaxed and DFT didn't. The hops calculated in r²SCAN are one of 2.57 Å in the bc plane, with its saddle at 0.58 eV (0.55); one of 2.75 Å, at 0.65 eV (0.70); one in which 2 atoms move together, by 2.51 and 2.39 Å, at 0.71 eV (0.54). The potential's own energies, on structures that it relaxed and DFT didn't, give 0.54 eV in this supercell. Taken as they stand, DFT's give a path in the ab plane at 0.65 eV. That figure is at best an upper limit, and doesn't count as a value. In the supercell the potential has 0.70 eV for the saddle that limits its own easiest path, and on the same structures, with no atom moved, a second potential, MACE-MPA-0, has 0.56 eV.", "The remaining notes are on the crystal's structure and ground state.", "The magnetic order is undecided, since a rougher run with opposed spins, which are slight within the atomic spheres, ended near or below parallel spins and wasn't followed up. DFT often gives a metal weak moments that the real one lacks, so this one's may not be real."]}, "run_times": {"this_calculation": ["The learned potential PET-OMat, relaxations and nudged elastic bands for an interstitial's hops, then single points of the smaller cell in MACE-MPA-0 (65 atoms, at least 30 paths, minima and saddles relaxed again with 257 atoms): 1.9 h on 16 vCPUs (AMD EPYC).", "The learned potential PET-OMat, finite-difference Hessian to precondition DFT's steps, 4 runs (65 atoms): 45 to 52 s each on 4 vCPUs, summing to 3.1 min.", "r²SCAN single point, 9 runs (65 atoms, 36 k-points, spin-polarised): 4.9 to 36 min each on 16 vCPUs, summing to 2.4 h.", "Together these used 69 vCPU-hours."]}}